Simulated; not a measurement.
{"formula": "KTl2Sb", "space_group": "Cmcm", "property": "band gap", "method": {"name": "HSE06, without phonons or spin–orbit coupling, but for the values that name the coupling", "program": "dft", "known_error": "In our tests HSE06 closed several narrow gaps, of up to 0.3 eV, and an optical one of 0.75 eV. A zero can also be false where the real crystal has a lower symmetry."}, "caution": "The crystal's structure or ground state is in some doubt; see the notes after the results.", "structure": {"cell": {"a": 4.795, "b": 12.356, "c": 9.104}, "sites": [["K", "4c", 0, 0.0706, 0.25], ["Tl", "8f", 0, 0.3657, 0.0467], ["Sb", "4c", 0, 0.7848, 0.25]], "relaxed_in": "r²SCAN+rVV10", "starting_structure": "a calculated one from the Open Quantum Materials Database"}, "values": {"band_gap_eV": 0.0, "band_gap_with_spin_orbit_eV": 0.0}, "ground_state": {"method": "r²SCAN+rVV10", "program": "dft", "energy_above_hull_meV_per_atom": 20, "band_gap_eV": 0.0, "band_gap_with_spin_orbit_eV": 0.0, "magnetic_order": "none"}, "notes_on_the_results": {"notes": ["When HSE06 is made self-consistent with spin–orbit coupling, there is still no gap.", "The remaining notes are on the crystal's structure and ground state.", "Learned potentials relaxed some other structures of this formula and put them higher, and DFT didn't calculate them, so one may still be lower."]}, "run_times": {"this_property": ["HSE06 single point with band energies (8 atoms, 81 k-points, bands at 6 k-points): 54 s on 16 vCPUs (Intel Xeon).", "r²SCAN+SOC single point with band energies (8 atoms, 120 k-points, with a search for the band edges over many further k-points): 14 s on 16 vCPUs (AMD EPYC).", "HSE06+SOC single point with band energies (8 atoms, 81 k-points, bands at 1 k-point): 1.9 min on 32 vCPUs (Intel Xeon).", "r²SCAN single point, 2 runs (8 atoms): 10 s (45 k-points) and 41 s (384 k-points) on 4 vCPUs (Intel Xeon).", "r²SCAN single point with band energies (8 atoms, 240 k-points, bands at 160 k-points): 11 s on 16 vCPUs (Intel Xeon).", "Together these used 84 vCPU-minutes."]}}